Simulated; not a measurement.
{"formula": "RhPdAgIn", "space_group": "F-43m", "property": "Bader charges", "method": {"name": "r²SCAN, with Bader's analysis of the density", "program": "our DFT code", "known_error": "In our tests on over 100 crystals, our DFT code's and VASP's mean charges of an element differed by 0.01 e in the median, and by about 0.3 e at most, in perchlorates, where our DFT code's match a calculation with all the electrons."}, "notes": ["A Bader charge is not an oxidation state: in a salt it's usually smaller, and in an alloy it also counts how the atoms share the space.", "Our own script averages the atoms' charges, and gives any maximum of the density on a bond between two like atoms of a non-metal or metalloid to those atoms.", "Electrons between the atoms, as in an electride, count as an atom's unless the density has a maximum there."], "structure": {"cell": {"a": 6.378}, "sites": [["Rh", "4a", 0, 0, 0], ["Pd", "4b", 0.5, 0.5, 0.5], ["Ag", "4c", 0.25, 0.25, 0.25], ["In", "4d", 0.75, 0.75, 0.75]], "relaxed_in": "r²SCAN", "starting_structure": "a calculated one from the Alexandria database"}, "values": {"mean_charges_e": {"Rh": -0.4, "Pd": -0.35, "Ag": 0.02, "In": 0.72}, "mean_basin_volumes_Å3": {"Rh": 17.4, "Pd": 16.9, "Ag": 15.5, "In": 15.1}}, "ground_state": {"method": "r²SCAN", "program": "our DFT code", "energy_above_hull_meV_per_atom": 43, "magnetic_order": "none"}, "run_times": {"this_property": ["Our DFT code, r²SCAN single point with Bader charges (4 atoms, 15×15×15 k-mesh): 14 s on 4 vCPUs (AMD EPYC)."]}}